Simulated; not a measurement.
{"formula": "Na2AgPdF6", "space_group": "P1", "property": "magnetic ordering temperature, exchange couplings and magnons", "method": {"name": "r²SCAN fit to collinear orders' energies, with a classical Monte Carlo", "program": "The DFT code and UppASD 6.0.2", "known_error": "On insulators in our tests, it came within a quarter of the measured ordering temperature for 8 of 17, and was mostly too high."}, "notes": ["The couplings are from the energies of collinear orders, with the relaxed crystal held. 28 runs were made, in cells of up to 40 atoms. The k-meshes have 36 to 75 points.", "The Curie–Weiss temperature is much rougher than an ordering temperature, and can have the wrong sign where couplings compete.", "A coupling's neighbours are the number of such pairs that an atom of its first site has, on average.", "With the same couplings, quantum spins S would have mean-field and Curie–Weiss temperatures (S + 1)/S times as large as these classical ones.", "The remaining notes are on the crystal's structure and ground state.", "r²SCAN can choose the wrong magnetic order, or give one to a crystal that really has none."], "caution": "The crystal's structure or ground state is in some doubt; see the notes after the results.", "values": {"curie_temperature_K": 13, "mean_field_temperature_K": 15, "curie_weiss_temperature_K": 15, "model_keeps_the_order": true, "magnon_bandwidth_meV": 11, "spin_wave_stiffness_meV_Å2": 56, "exchange_stiffness_pJ_per_m": 0.16, "mean_spins_with_what_they_induce_μB": {"Pd": 1.0}, "chief_couplings": [{"pair": "Pd–Pd", "distance_Å": 5.64, "neighbours": 2, "J_meV": 0.22}, {"pair": "Pd–Pd", "distance_Å": 5.66, "neighbours": 2, "J_meV": 0.03}, {"pair": "Pd–Pd", "distance_Å": 5.73, "neighbours": 2, "J_meV": 0.35}, {"pair": "Pd–Pd", "distance_Å": 5.99, "neighbours": 2, "J_meV": 0.19}, {"pair": "Pd–Pd", "distance_Å": 6.03, "neighbours": 2, "J_meV": 0.09}, {"pair": "Pd–Pd", "distance_Å": 6.09, "neighbours": 2, "J_meV": 0.47}, {"pair": "Pd–Pd", "distance_Å": 8.26, "neighbours": 2, "J_meV": 0.18}, {"pair": "Pd–Pd", "distance_Å": 8.29, "neighbours": 2, "J_meV": 0.21}, {"pair": "Pd–Pd", "distance_Å": 8.32, "neighbours": 2, "J_meV": 0.2}]}, "structure": {"cell": {"a": 5.642, "b": 5.665, "c": 5.987, "alpha": 62.95, "beta": 62.41, "gamma": 60.94}, "sites": [["Na", "1a", 0, 0, 0], ["Na", "1a", 0.4871, 0.4808, 0.5293], ["Ag", "1a", 0.2014, 0.1961, 0.3903], ["Pd", "1a", 0.6925, 0.6884, 0.9162], ["F", "1a", 0.047, 0.7842, 0.7039], ["F", "1a", 0.3384, 0.6003, 0.1524], ["F", "1a", 0.4184, 0.0676, 0.6928], ["F", "1a", 0.6044, 0.8913, 0.157], ["F", "1a", 0.7914, 0.4498, 0.7015], ["F", "1a", 0.8886, 0.3093, 0.1945]], "relaxed_in": "r²SCAN", "starting_structure": "a calculated one from the Alexandria database"}, "ground_state": {"method": "r²SCAN", "program": "dft", "energy_above_hull_meV_per_atom": 27, "magnetic_order": "ferromagnetic"}, "notes_on_the_results": {"notes": ["They are fitted to E = −Σ J e·e over pairs of unit vectors, so a positive J favours parallel spins. There are 9 couplings, out to 8.3 Å, which take in those of longer bonds. The fit misses the energies by 0.02 meV per spin, where those energies span 2.9 meV per spin.", "All of one atom's couplings add up to: Pd +3.89 meV.", "In the model this order is stable against every small turn, so no spiral, canting or other order lies lower.", "The magnons are from linear spin-wave theory without anisotropy. Their stiffness is the geometric mean of three principal values that run from 42 to 79 meV Å².", "The remaining notes are on the crystal's structure and ground state.", "Without a U, the gap in r²SCAN of a compound with moments on an open d shell can be several times too narrow."]}, "run_times": {"this_property": ["r²SCAN single point, 28 runs (spin-polarised): from 23 s (20 atoms, 75 k-points) to 1.9 min (40 atoms, 36 k-points) on 16 vCPUs (Intel Xeon), summing to 29 min.", "UppASD, classical Heisenberg Monte Carlo temperature scan with the model's ground state and spin waves (1 spin and 9 couplings per cell, supercells of some thousands of spins): 17 s on 16 vCPUs (Intel Xeon).", "Together these used 7.8 vCPU-hours."]}}